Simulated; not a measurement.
{"formula": "CaCuScTe2Se", "space_group": "Cmcm", "property": "band gap under pressure", "method": {"name": "r²SCAN, from cells of slightly less and more volume with the shape and atoms relaxed, at 0 K", "program": "dft", "known_error": "In our tests of r²SCAN on nine mostly stiff crystals without moments, the gap's dE/d ln V was on average 1.0 eV from the measured one and its dE/dP 7 meV per GPa, though a soft crystal's error per GPa can be many times that."}, "notes": ["The slopes leave out spin–orbit coupling, which can change them.", "The remaining notes are on the crystal's structure and ground state.", "r²SCAN puts Cu's and Ag's filled d levels too high, so such a compound's gap is typically 0.6 to 1.1 eV too narrow, and can close.", "With spin–orbit coupling a gap in r²SCAN is usually too narrow, so it needn't be nearer the real one than the gap without."], "structure": {"cell": {"a": 4.108, "b": 13.896, "c": 10.37}, "sites": [["Ca", "4c", 0, 0.2659, 0.25], ["Cu", "4c", 0, 0.5212, 0.25], ["Sc", "4a", 0, 0, 0], ["Te", "8f", 0, 0.357, 0.5606], ["Se", "4c", 0, 0.9244, 0.25]], "relaxed_in": "r²SCAN", "starting_structure": "a calculated one from the Open Quantum Materials Database"}, "values": {"gap_slope_with_pressure_meV_per_GPa": -41.4, "gap_slope_with_log_volume_eV": 2.17, "least_direct_gap_slope_with_log_volume_eV": 1.64, "hydrostatic_bulk_modulus_GPa": 52.3}, "ground_state": {"method": "r²SCAN", "program": "dft", "energy_above_hull_meV_per_atom": 53, "band_gap_eV": 0.58, "band_gap_with_spin_orbit_eV": 0.42, "magnetic_order": "none"}, "notes_on_the_results": {"notes": ["With 2% less and more volume (steps of 0.02 in ln V), and the shape and atoms relaxed, the pressure changes by +1.10 and −1.00 GPa, which is a bulk modulus of 52.3 GPa. Each 1% of volume changes a by 0.30%, b by 0.36% and c by 0.34%.", "The r²SCAN gap changes by −44 meV when squeezed and by +43 meV when stretched, so dE/d ln V is 2.17 eV and dE/dP is −41.4 meV per GPa.", "The least direct gap changes by −33 meV when squeezed and by +32 meV when stretched, so its dE/d ln V is 1.64 eV and its dE/dP is −31.3 meV per GPa."]}, "run_times": {"this_property": ["r²SCAN relaxation in a fixed cell, 6 runs (12 atoms, 144 k-points): from 12 s (2 steps) to 22 s (4 steps) on 16 vCPUs (AMD EPYC), summing to 1.7 min.", "r²SCAN single point with band energies, 2 runs (12 atoms, 96 k-points, bands at 31 k-points): 24 s each on 4 vCPUs (AMD EPYC).", "r²SCAN single point with band energies (12 atoms, 96 k-points, bands at 54 k-points): 18 s on 16 vCPUs (AMD EPYC).", "Together these used 35 vCPU-minutes."]}}